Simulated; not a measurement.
{"formula": "Ca2Ni4Sb3As", "space_group": "P-4m2", "property": "orbital make-up of the electronic states", "method": {"name": "r²SCAN, with Löwdin's projections of the states", "program": "our DFT code", "known_error": "In our tests on 61 crystals, our DFT code and VASP agreed within 0.05 eV on a centre and 1 point on a share nine times in ten, but another choice of orbitals often changes a share by 10 to 60% of itself, and typically moves a centre by 0.1 eV, or by 0.3 for an early metal's d and 0.7 for a metal's p."}, "notes": ["Our DFT code projects the states on free atoms' orbitals, made orthogonal by Löwdin's method, and our own script averages over energy, so counts and shares are approximate.", "A shell's centre is the mean energy of the middle 80% of its filled states, over all its element's atoms, and its marks are the means around their 10% and 90% points. Its count includes its share of the bonds, so a formally empty shell has one too.", "Energies are from the Fermi level, and states are counted down to −12 eV, or −17 for Sb 5s, Sb 5p, As 4s and As 4p. A shell may have gaps between its marks, so its centre is a mean and needn't be a level. Weight in a distant band can pull a mark far out, and the centre too.", "Densities of states are of both spins, and are converged to about 5%, except beside narrow peaks and in dips. Those at the Fermi level are averaged over about 0.1 eV, so beside a steep edge they take in its tail.", "The rest of the states lies in shells that aren't named, such as most elements' outer s, or in no orbital, as between the atoms. Most metals' empty p shells aren't projected on, so their neighbours' counts and shares take in part of that weight.", "The empty d shell of Ca is projected on for the shares, and not for the counts.", "The d shell of Ca is wide enough to take in part of the neighbours' states, so its weight at the Fermi level can be too high.", "These states are calculated without spin–orbit coupling, which would split Sb 5p."], "values": {"filled_shells": {"Ni 3d": {"electrons_per_atom": 9.0, "centre_eV": -1.89, "lower_mark_eV": -3.5, "upper_mark_eV": -0.8}, "Sb 5s": {"electrons_per_atom": 1.7, "centre_eV": -10.03, "lower_mark_eV": -11.3, "upper_mark_eV": -5.7}, "Sb 5p": {"electrons_per_atom": 4.0, "centre_eV": -3.63, "lower_mark_eV": -5.7, "upper_mark_eV": -0.9}, "As 4s": {"electrons_per_atom": 1.8, "centre_eV": -11.34, "lower_mark_eV": -13.1, "upper_mark_eV": -4.6}, "As 4p": {"electrons_per_atom": 3.8, "centre_eV": -3.99, "lower_mark_eV": -7.2, "upper_mark_eV": -1.0}}, "states_at_the_fermi_level_per_eV_per_atom": 0.52, "mean_states_per_eV_per_atom_in_ranges_from_the_fermi_level": {"−1.5 to 0 eV": 0.99, "−0.3 to 0 eV": 0.65, "0 to 0.3 eV": 0.43, "0 to 1.5 eV": 0.35}, "shares_at_the_fermi_level_percent": {"Ni 3d": 48, "Sb 5p": 24, "Ca 3d": 11, "As 4p": 6, "Sb 5s": 2, "As 4s": 1, "the rest": 7}, "states_at_the_fermi_level_per_eV_per_atom_of_its_element": {"Ca 3d": 0.28, "Ni 3d": 0.62, "Sb 5s": 0.04, "Sb 5p": 0.41, "As 4s": 0.077, "As 4p": 0.31}}, "structure": {"cell": {"a": 4.342, "c": 10.015}, "sites": [["Ca", "2g", 0, 0.5, 0.2494], ["Ni", "1a", 0, 0, 0], ["Ni", "1b", 0.5, 0.5, 0], ["Ni", "2g", 0, 0.5, 0.6181], ["Sb", "1c", 0.5, 0.5, 0.5], ["Sb", "2g", 0, 0.5, 0.868], ["As", "1d", 0, 0, 0.5]], "relaxed_in": "r²SCAN", "starting_structure": "a calculated one from the Alexandria database"}, "ground_state": {"method": "r²SCAN", "program": "our DFT code", "energy_above_hull_meV_per_atom": 35, "magnetic_order": "none"}, "notes_on_the_results": {"notes": ["Within 1.5 eV of the Fermi level the density of states, per eV and atom and averaged over about 0.1 eV, is highest (2.34) at the lower end of that range. Within 1.5 eV of the Fermi level it is lowest (0.21) at the upper end of that range."]}, "run_times": {"this_property": ["Our DFT code, r²SCAN single point with density of states, 2 runs (10 atoms, 256 k-points, 1,575-point k-mesh for the density of states): 35 to 36 s each on 16 vCPUs (AMD EPYC).", "Of these, the runs added for the analysis of the shells (methods run: r²SCAN) used 9.6 vCPU-minutes.", "Of these, the runs added for the analysis of the Fermi level (methods run: r²SCAN) used 9.3 vCPU-minutes.", "A calculation may also rest on runs that weren't added for it."]}}